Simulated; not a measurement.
{"formula": "LaZn12", "space_group": "I4/mmm", "property": "orbital make-up of the electronic states", "method": {"name": "r²SCAN, with Löwdin's projections of the states", "program": "our DFT code", "known_error": "In our tests on 61 crystals, our DFT code and VASP agreed within 0.05 eV on a centre and 1 point on a share nine times in ten, but another choice of orbitals often changes a share by 10 to 60% of itself, and typically moves a centre by 0.1 eV, or by 0.3 for an early metal's d and 0.7 for a metal's p."}, "notes": ["Our DFT code projects the states on free atoms' orbitals, made orthogonal by Löwdin's method, and our own script averages over energy, so counts and shares are approximate.", "A shell's centre is the mean energy of the middle 80% of its filled states, over all its element's atoms, and its marks are the means around their 10% and 90% points. Its count includes its share of the bonds, so a formally empty shell has one too.", "In our tests against measurement (in arXiv:1505.05245 and arXiv:2007.11150), r²SCAN put the d states of Zn and Cd 1.6 to 3.2 eV too high.", "Energies are from the Fermi level, and states are counted down to −12 eV, or −17 for La 5d and Zn 3d. A shell may have gaps between its marks, so its centre is a mean and needn't be a level. Weight in a distant band can pull a mark far out, and the centre too.", "Densities of states are of both spins, and are converged to about 5%, except beside narrow peaks and in dips. Those at the Fermi level are averaged over about 0.1 eV, so beside a steep edge they take in its tail.", "The d shell of La is wide enough to take in part of the neighbours' states, so its weight in the filled states and at the Fermi level can be too high.", "The f shell of La is empty in the free atom, so its count is mixed in from other states, and its weight in the filled states and at the Fermi level depends much on the projection."], "caution": "Some of these results are doubtful; see the notes after them.", "values": {"filled_shells": {"La 5d": {"electrons_per_atom": 3.5, "centre_eV": -2.2, "lower_mark_eV": -6.8, "upper_mark_eV": -0.5}, "La 4f": {"electrons_per_atom": 0.2, "centre_eV": -1.86, "lower_mark_eV": -6.5, "upper_mark_eV": -0.2}, "Zn 3d": {"electrons_per_atom": 10.0, "centre_eV": -7.74, "lower_mark_eV": -8.4, "upper_mark_eV": -7.2}}, "states_at_the_fermi_level_per_eV_per_atom": 0.21, "mean_states_per_eV_per_atom_in_ranges_from_the_fermi_level": {"−1.5 to 0 eV": 0.33, "−0.3 to 0 eV": 0.23, "0 to 0.3 eV": 0.2, "0 to 1.5 eV": 0.25}, "shares_at_the_fermi_level_percent": {"La 5d": 21, "La 4f": 3, "Zn 3d": 2, "the rest": 74}, "states_at_the_fermi_level_per_eV_per_atom_of_its_element": {"La 5d": 0.57, "La 4f": 0.083, "Zn 3d": 0.005}}, "structure": {"cell": {"a": 8.912, "c": 5.147}, "sites": [["La", "2a", 0, 0, 0], ["Zn", "8f", 0.25, 0.25, 0.25], ["Zn", "8i", 0.3571, 0, 0], ["Zn", "8j", 0.2736, 0.5, 0]], "relaxed_in": "r²SCAN", "starting_structure": "a calculated one from the Alexandria database"}, "ground_state": {"method": "r²SCAN", "program": "our DFT code", "energy_above_hull_meV_per_atom": 41, "magnetic_order": "none"}, "notes_on_the_results": {"notes": ["Within 1.5 eV of the Fermi level the density of states, per eV and atom and averaged over about 0.1 eV, is highest (0.42) at −1.15 eV. Within 1.5 eV of the Fermi level it is lowest (0.20) at +0.10 eV.", "The rest of the states lies in shells that aren't named, such as most elements' outer s, or in no orbital, as between the atoms. At the Fermi level it is so large that the named shells are a poor description. Most metals' empty p shells aren't projected on, so their neighbours' counts and shares take in part of that weight."]}, "run_times": {"this_property": ["Our DFT code, r²SCAN single point with density of states (13 atoms, 8×8×8 k-mesh, 15×15×15 k-mesh for the density of states): 21 s on 16 vCPUs (AMD EPYC)."]}}